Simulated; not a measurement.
{"formula": "K4Re2OCl10", "space_group": "I4/mmm", "property": "band gap and magnetic moments under pressure", "method": {"name": "r²SCAN+rVV10, from cells of slightly less and more volume with the shape and atoms relaxed, at 0 K", "program": "dft", "known_error": "In our tests of r²SCAN on nine mostly stiff crystals without moments, the gap's dE/d ln V was on average 1.0 eV from the measured one and its dE/dP 7 meV per GPa, though a soft crystal's error per GPa can be many times that, and those tests say nothing of a magnet's slopes."}, "notes": ["The slopes leave out spin–orbit coupling, which can change them.", "The remaining notes are on the crystal's structure and ground state.", "Without a U, the gap in r²SCAN+rVV10 of a compound with moments on an open d shell can be several times too narrow.", "With spin–orbit coupling a gap in r²SCAN+rVV10 is usually too narrow, so it needn't be nearer the real one than the gap without.", "The magnetic orders were compared without spin–orbit coupling, which is strong on Re, and can change which is lowest.", "r²SCAN+rVV10 can choose the wrong magnetic order, or give one to a crystal that really has none."], "caution": "Some of these results are doubtful; see the notes after them.", "values": {"gap_slope_with_pressure_meV_per_GPa": -34.1, "gap_slope_with_log_volume_eV": 0.7, "least_direct_gap_slope_with_log_volume_eV": 0.5, "log_moment_slope_with_log_volume": 0.09, "hydrostatic_bulk_modulus_GPa": 20.6}, "structure": {"cell": {"a": 6.945, "c": 17.648}, "sites": [["K", "4c", 0, 0.5, 0], ["K", "4d", 0, 0.5, 0.25], ["Re", "4e", 0, 0, 0.1063], ["O", "2a", 0, 0, 0], ["Cl", "4e", 0, 0, 0.2422], ["Cl", "16m", 0.2424, 0.2424, 0.112]], "relaxed_in": "r²SCAN+rVV10", "starting_structure": "a calculated one from the Materials Project"}, "ground_state": {"method": "r²SCAN+rVV10", "program": "dft", "energy_above_hull_meV_per_atom": 16, "band_gap_eV": 1.51, "band_gap_with_spin_orbit_eV": 1.36, "magnetic_order": "antiferromagnetic"}, "notes_on_the_results": {"notes": ["With 2% less and more volume (steps of 0.02 in ln V), and the shape and atoms relaxed, in the same magnetic order, the pressure changes by +0.44 and −0.38 GPa, which is a bulk modulus of 20.6 GPa. Each 1% of volume changes a by 0.38% and c by 0.24%.", "The r²SCAN+rVV10 gap changes by −15 meV when squeezed and by +13 meV when stretched, so dE/d ln V is 0.70 eV and dE/dP is −34.1 meV per GPa.", "The least direct gap changes by −10 meV when squeezed and by +9 meV when stretched, so its dE/d ln V is 0.50 eV and its dE/dP is −24.2 meV per GPa.", "The integral of the spin density's size, which is 0.31 μB per atom, changes by −0.20% when squeezed and by +0.16% when stretched, so d ln m/d ln V is 0.09.", "A slope of under 1 eV in the volume is within the method's error, so even its sign is unsure.", "The remaining notes are on the crystal's structure and ground state.", "The ground state's band edges weren't searched for again with spin–orbit coupling, so its gap with that may be too wide."]}, "run_times": {"this_property": ["r²SCAN+rVV10 relaxation in a fixed cell, 8 runs (34 atoms, 60 k-points, spin-polarised): from 36 s (1 step) to 97 s (5 steps) on 16 vCPUs (AMD EPYC), summing to 8.2 min.", "r²SCAN+rVV10 single point with band energies, 3 runs (34 atoms, 60 k-points, bands at 44 k-points, spin-polarised): 56 to 70 s each on 16 vCPUs (AMD EPYC), summing to 3.1 min.", "Together these used 3.0 vCPU-hours."]}}